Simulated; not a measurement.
{"formula": "Rb3Rh2H9", "space_group": "P6_3/mmc", "property": "relaxed structure and formation energy", "method": {"name": "r²SCAN", "program": "dft", "known_error": "On compounds other than oxides and halides in our tests, it missed measured formation enthalpies by 0.06 eV per atom and volumes by 1.6% on average. Its competing phases and elements may have used any of our builds. Put on one zero, their energies agreed within 0.13 meV per atom in nine of ten, but about one magnetic run in fifty ended in another state."}, "notes": ["A learned potential took the relaxation's first steps, and DFT finished it. No distortion of lower symmetry was looked for, except any that an order of spins or orbitals brings, so the crystal may be unstable against one.", "The hull is built from a list of measured and predicted phases of these elements, in the same method. Most of those were relaxed by a learned potential and then loosely by DFT, which in a few left the potential's cell as it was.", "In our tests the cohesive energies of 22 transition metals missed by 0.4 eV per atom on average, and a compound carries its elements' errors in proportion.", "The formation energy leaves out zero-point energy, which matters with so much hydrogen.", "A label such as Rb1 counts that element's sites, in the structure's order.", "The formation energy is relative to bcc Rb, fcc Rh and H₂ molecules.", "Our list of phases has no other structure of this formula, so none was compared.", "The gap in r²SCAN is typically 20 to 30% too narrow, by our tests."], "values": {"formation_energy_eV_per_atom": -0.348, "energy_above_hull_meV_per_atom": 0, "cohesive_energy_eV_per_atom": 2.79, "band_gap_eV": 2.39, "gap_is_direct": false, "least_direct_gap_eV": 2.43, "density_g_per_cm3": 3.43, "volume_Å3_per_atom": 16.28, "magnetic_order": "none", "dimensions_of_bonding": 3, "is_polar": false, "nearest_neighbours_Å": {"Rh–H": 1.59, "Rb–H": 2.97}, "neighbours": {"Rb1": "12 H (6 at 3.00 and 6 at 3.20 Å) [distorted RbH₁₂ anticuboctahedron]", "Rb2": "12 H (3 at 2.97, 6 at 3.02 and 3 at 3.19 Å) [distorted RbH₁₂ cuboctahedron]", "Rh": "6 H (3 at 1.59 and 3 at 1.85 Å) [RhH₆ octahedron, uneven bonds, angles 79 to 100°]", "H1": "2 Rh at 1.85 Å (86° apart) and 4 Rb (2 at 3.00 and 2 at 3.19 Å)", "H2": "1 Rh at 1.59 Å and 4 Rb (1 at 2.97, 2 at 3.02 and 1 at 3.20 Å)"}, "shortest_distances_of_other_pairs_Å": {"Rh–Rh": 2.52, "Rb–Rh": 3.63}, "lowest_mixture_of_other_formulas": [{"formula": "Rb2RhH7", "space_group": "Imm2", "share_of_atoms": 0.714, "formation_energy_eV_per_atom": -0.311, "structure_is_from": "our own calculations"}, {"formula": "Rb3RhH6", "space_group": "Fm-3m", "share_of_atoms": 0.238, "formation_energy_eV_per_atom": -0.393, "structure_is_from": "Alexandria"}, {"formula": "Rh", "share_of_atoms": 0.048}], "energy_above_that_mixture_meV_per_atom": -32}, "structure": {"cell": {"a": 5.955, "c": 14.841}, "sites": [["Rb", "2b", 0, 0, 0.25], ["Rb", "4f", "1/3", "2/3", 0.0876], ["Rh", "4f", "1/3", "2/3", 0.6652], ["H", "6h", 0.5357, 0.0714, 0.25], ["H", "12k", 0.2164, 0.4328, 0.5955]], "relaxed_in": "r²SCAN", "before_relaxation": {"source": "a calculated one from the Alexandria database", "space_group": "P6_3/mmc", "cell": {"a": 6.028, "c": 15.045}, "sites": [["Rb", "2b", 0, 0, 0.25], ["Rb", "4f", "1/3", "2/3", 0.0876], ["Rh", "4f", "1/3", "2/3", 0.6655], ["H", "6h", 0.5368, 0.0736, 0.25], ["H", "12k", 0.2174, 0.4348, 0.5954]]}}, "notes_on_the_results": {"notes": ["Through its 6 H, Rh shares a face with 1 Rh. That count leaves out Rb.", "The relaxed crystal is itself among the listed phases, one from Alexandria.", "No moments survive from a start with parallel spins.", "The band gap is indirect, from Γ to M. The least direct gap lies at M."]}, "run_times": {"relaxation_and_ground_state": ["The learned potential PET-MAD, first guess at the structure, which DFT may not use (28 atoms): 15 s on 4 vCPUs (AMD EPYC).", "r²SCAN single point (28 atoms, 32 k-points, spin-polarised): 40 s on 4 vCPUs (Intel Xeon).", "r²SCAN single point (28 atoms, 147 k-points): 8 s on 16 vCPUs (AMD EPYC).", "r²SCAN relaxation (28 atoms, 32 k-points, 7 steps): 16 s on 16 vCPUs (Intel Xeon).", "r²SCAN single point with band energies, 2 runs (28 atoms, 32 k-points): 6 s (bands at 19 k-points) and 9 s (bands at 41 k-points) on 16 vCPUs (AMD EPYC).", "Together these used 14 vCPU-minutes."]}}